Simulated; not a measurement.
{"material": "amorphous SiO₂/largely crystalline HfO₂ with an oxide layer of 50% B and 50% V", "family": "dipole layers between amorphous silica and largely crystalline hafnia", "design": {"dopant": "B", "codopant": "V", "share": 50}, "added_cations_1e14_per_cm2": {"B": 3.63, "V": 3.63}, "method": "Learned potentials made this structure. NEP89 quenched the two films, and PET-MAD relaxed them, and then, with every mass set to 25 u, melted the middle of the stack at 5000 K, held it at 3200 K for 4.5 ps, cooled it to 1400 K in 9 ps and then to 100 K, and relaxed it. r²SCAN at 500 eV (PAW, Γ point, dipole correction) then relaxed it for up to 12 steps, towards 0.12 eV/Å. Atoms tagged 0 stayed where the potentials put them, and those tagged 2 moved as one body. The undoped stacks' and crystalline oxides' values were calculated beforehand in the DFT code, with the same PAW files. A threshold shift is the vacuum step of a blank, which is the same stack with a layer of HfO₂, less this stack's.", "check_against_measurements": "This method missed its check: for six elements, differences between mean shifts were 0.32 V off, where 0.25 was allowed and predicting no change gives 0.44. That supports a large change's direction, and not its size. The other quantities are unchecked. No measured shift was compared for B. No measured shift was compared for V.", "limits": "There is no silicon channel, gate metal or fixed charge, and the layer was put at the interface by hand. The potentials have no explicit long-range electrostatics. PET-MAD's energies favour large dipoles more than r²SCAN's do, so it probably exaggerates differences between layers. The slab's free faces can set its gap. The melt's height is fixed by an assumed volume for each oxide, which the added thickness mostly repeats.", "note": "This is one small glass. Its step scatters from glass to glass by 0.6 to 1.2 V, depending on the layer, so only the mean of many is a prediction. A state's shares are as the DFT code divides it among the atoms, and another division would give other shares.", "zero_of_the_shifts": "The blank only adds HfO₂ to HfO₂, which should shift nothing, yet its vacuum step lies 0.26 ± 0.05 V from that of the stack with no layer, for an unknown cause. So the zero of these shifts is unsure by about that much, and those from the blank were mostly more negative than the measured ones. This layer's mean shift is negative from the blank and positive from the stack with no layer, so the calculation doesn't show which way it moves a threshold.", "threshold_shift_of_all_cells_V": {"mean": -0.164, "standard_error": 0.074, "cells": 119, "mean_from_the_stack_with_no_layer": 0.111}, "r2SCAN": {"vacuum_step_hafnia_less_silica_eV": -2.177, "slab_gap_eV": 1.782, "highest_filled_state_shares": {"Si": 0.0, "O": 0.93, "Hf": 0.06, "V": 0.01, "B": 0.0}, "lowest_empty_state_shares": {"Si": 0.0, "O": 0.22, "Hf": 0.04, "V": 0.74, "B": 0.0}, "threshold_shift_V": 1.325, "largest_force_left_eV_per_angstrom": 0.799, "dopants": {"B": {"effective_coordination_number": 3.44, "oxygen_bond_angstrom": 1.422, "share_of_its_oxygens_on_Si": 0.15, "share_of_its_oxygens_on_Hf": 0.38}, "V": {"effective_coordination_number": 3.96, "oxygen_bond_angstrom": 1.723, "share_of_its_oxygens_on_Si": 0.0, "share_of_its_oxygens_on_Hf": 0.71}}, "Si_O_Si_bridges": 46, "oxygens_on_one_Si": 4, "O_O_bonds": 0}, "structure_from_the_learned_potentials": {"cell_angstrom": [10.5, 10.5, 29.0], "elements": "Si O Si O O O O O O Si O O O O Si Si O Si O Si O O O O Si O Si Si O O Si O O Si Si Si O O O Si O Si O O O Si Si Si Si O O O O O O O O O O O Si Si O O Si O O Si O O O O O O O Hf Hf O O Hf O O O Hf O O Hf O Hf O O Hf O Hf O O Hf Hf O O Hf O O Hf O O O O Hf Hf Hf O O O O O Hf O Hf O O O O O O O O Hf Hf O O O Hf Hf Hf O O O O O O Hf Hf O O V O O O V O V O O B O O V O O O O B O O B B O", "tags": "000101000011010100011110011110011111011001010010000110010001110111100011112121111121212121212111112212112121222211122122222112111221221212221222111111111111111111111111", "positions_angstrom": [[9.522, 5.212, 6.282], [1.116, 10.161, 7.493], [8.882, 2.516, 6.276], [1.257, 0.087, 11.629], [2.77, 6.05, 5.45], [9.056, 5.225, 12.633], [8.828, 3.955, 5.499], [6.67, 3.954, 8.848], [2.35, 8.626, 5.568], [1.227, 9.735, 5.903], [10.202, 8.862, 12.712], [9.493, 8.346, 15.173], [7.623, 1.512, 6.008], [4.212, 8.173, 9.988], [9.323, 7.994, 6.222], [3.482, 4.458, 8.979], [2.025, 3.406, 5.188], [4.542, 7.228, 8.733], [2.175, 1.933, 7.238], [2.63, 0.686, 11.018], [8.373, 0.409, 10.692], [0.825, 1.978, 9.383], [2.526, 2.264, 11.342], [5.944, 7.46, 7.914], [6.15, 8.318, 6.534], [3.862, 10.337, 11.613], [9.047, 9.103, 13.842], [9.874, 7.669, 9.386], [2.771, 0.358, 9.417], [8.635, 5.38, 7.65], [1.447, 2.0, 5.781], [6.325, 9.955, 10.0], [6.216, 2.086, 10.732], [6.18, 9.198, 13.213], [9.678, 4.964, 11.173], [1.402, 3.089, 10.477], [1.71, 0.561, 5.06], [4.276, 3.104, 9.31], [5.094, 8.263, 12.437], [3.375, 7.465, 6.018], [9.518, 6.581, 5.44], [6.768, 0.623, 11.099], [7.717, 8.217, 6.114], [4.429, 5.72, 9.298], [3.365, 7.484, 7.644], [2.111, 4.739, 6.164], [0.901, 9.015, 11.628], [8.258, 4.146, 8.625], [6.875, 0.624, 7.175], [3.033, 4.495, 7.459], [9.944, 7.774, 7.728], [6.378, 0.189, 12.579], [0.336, 3.833, 11.424], [5.924, 9.937, 6.627], [8.842, 2.826, 7.873], [8.416, 8.328, 9.69], [4.935, 7.755, 5.563], [0.576, 4.932, 6.662], [10.242, 9.147, 5.534], [0.461, 8.644, 10.099], [7.897, 9.833, 9.523], [5.808, 2.671, 9.271], [5.98, 1.523, 8.167], [10.057, 6.29, 10.248], [3.866, 8.696, 11.469], [8.712, 4.191, 10.145], [7.634, 8.495, 13.262], [1.67, 0.915, 8.391], [10.326, 1.927, 5.904], [8.086, 10.448, 8.02], [2.123, 4.384, 9.821], [2.34, 8.237, 11.909], [7.198, 5.446, 18.692], [6.972, 1.413, 15.524], [1.52, 4.672, 23.935], [1.682, 10.407, 18.808], [8.525, 6.117, 22.405], [0.195, 1.702, 17.941], [8.531, 0.113, 16.682], [8.181, 10.061, 18.563], [6.62, 3.672, 14.337], [1.419, 1.214, 20.306], [6.768, 2.282, 21.929], [10.114, 2.635, 19.77], [1.514, 2.229, 23.873], [8.726, 6.158, 20.245], [3.269, 3.525, 23.512], [1.629, 6.393, 20.056], [6.77, 3.532, 23.516], [1.329, 3.678, 19.816], [5.023, 9.923, 23.932], [3.212, 2.743, 19.761], [10.267, 7.524, 21.914], [3.264, 7.676, 19.85], [3.656, 9.582, 19.431], [1.535, 8.896, 20.209], [1.151, 5.207, 18.33], [5.143, 5.061, 18.295], [6.773, 10.251, 22.119], [8.526, 9.929, 23.93], [6.682, 2.312, 19.893], [3.273, 4.996, 22.12], [9.667, 2.869, 15.41], [7.044, 7.416, 19.693], [10.27, 10.251, 22.108], [4.97, 1.213, 20.33], [3.268, 2.274, 21.924], [7.904, 8.032, 17.899], [5.023, 0.866, 22.41], [10.273, 8.778, 23.498], [1.521, 0.863, 22.397], [10.262, 2.278, 21.918], [4.774, 10.045, 17.093], [10.435, 6.877, 18.086], [8.491, 8.755, 20.267], [8.521, 2.236, 23.881], [5.023, 6.114, 22.408], [7.646, 5.887, 15.604], [3.274, 8.777, 23.502], [6.783, 7.53, 21.923], [3.277, 7.523, 21.919], [3.275, 10.247, 22.111], [5.017, 4.675, 23.94], [5.654, 3.737, 16.852], [6.172, 9.281, 19.272], [1.523, 7.481, 23.867], [5.194, 3.675, 19.744], [10.298, 7.95, 19.801], [8.752, 4.658, 14.549], [8.533, 7.486, 23.88], [6.772, 5.002, 22.126], [4.248, 7.029, 17.936], [8.521, 0.87, 22.403], [1.522, 6.109, 22.401], [9.062, 6.981, 16.464], [5.016, 2.232, 23.885], [5.07, 6.547, 20.2], [5.028, 7.482, 23.878], [8.522, 4.68, 23.937], [10.272, 4.996, 22.116], [3.223, 4.513, 18.521], [6.778, 8.779, 23.508], [10.268, 3.526, 23.508], [1.524, 9.923, 23.922], [2.126, 6.217, 16.635], [5.855, 2.726, 15.432], [1.835, 1.609, 15.436], [2.152, 8.731, 17.511], [9.682, 4.48, 18.643], [0.537, 2.422, 16.327], [4.182, 2.161, 15.058], [5.024, 10.484, 18.609], [1.235, 3.818, 16.787], [3.309, 10.425, 14.891], [8.095, 0.546, 15.497], [3.213, 1.359, 18.355], [8.539, 1.125, 20.111], [3.053, 7.568, 16.715], [3.719, 8.141, 15.218], [5.555, 9.499, 14.671], [8.652, 0.147, 14.293], [10.231, 9.697, 18.656], [3.152, 1.253, 15.139], [8.216, 3.7, 20.099], [6.577, 1.079, 18.331], [8.454, 4.944, 19.378], [4.237, 9.429, 15.009], [10.138, 5.581, 15.496]]}, "structure_after_r2SCAN": {"cell_angstrom": [10.5, 10.5, 29.0], "elements": "Si O Si O O O O O O Si O O O O Si Si O Si O Si O O O O Si O Si Si O O Si O O Si Si Si O O O Si O Si O O O Si Si Si Si O O O O O O O O O O O Si Si O O Si O O Si O O O O O O O Hf Hf O O Hf O O O Hf O O Hf O Hf O O Hf O Hf O O Hf Hf O O Hf O O Hf O O O O Hf Hf Hf O O O O O Hf O Hf O O O O O O O O Hf Hf O O O Hf Hf Hf O O O O O O Hf Hf O O V O O O V O V O O B O O V O O O O B O O B B O", "tags": "000101000011010100011110011110011111011001010010000110010001110111100011112121111121212121212111112212112121222211122122222112111221221212221222111111111111111111111111", "positions_angstrom": [[9.522, 5.212, 6.282], [1.116, 10.161, 7.493], [8.882, 2.516, 6.276], [1.403, -0.1, 11.575], [2.77, 6.05, 5.45], [9.158, 5.192, 12.613], [8.828, 3.955, 5.499], [6.67, 3.954, 8.848], [2.35, 8.626, 5.568], [1.227, 9.735, 5.903], [10.556, 8.448, 12.576], [9.692, 7.887, 14.953], [7.623, 1.512, 6.008], [4.391, 8.239, 9.959], [9.323, 7.994, 6.222], [3.467, 4.452, 8.982], [2.025, 3.406, 5.188], [4.542, 7.228, 8.733], [2.175, 1.933, 7.238], [2.721, 0.637, 10.992], [8.48, 0.628, 10.633], [0.808, 1.929, 9.395], [2.515, 2.196, 11.357], [5.944, 7.46, 7.914], [6.15, 8.318, 6.534], [4.019, 10.375, 11.577], [9.389, 8.751, 13.648], [10.024, 7.667, 9.373], [2.825, 0.38, 9.38], [8.635, 5.38, 7.65], [1.447, 2.0, 5.781], [6.489, 9.965, 10.109], [6.198, 2.1, 10.751], [6.55, 9.173, 13.16], [9.72, 4.94, 11.13], [1.409, 3.027, 10.484], [1.71, 0.561, 5.06], [4.278, 3.109, 9.31], [5.376, 8.346, 12.42], [3.375, 7.465, 6.018], [9.518, 6.581, 5.44], [6.894, 0.703, 11.137], [7.717, 8.217, 6.114], [4.374, 5.738, 9.332], [3.365, 7.484, 7.644], [2.111, 4.739, 6.164], [1.219, 8.795, 11.528], [8.258, 4.146, 8.625], [6.875, 0.624, 7.175], [3.033, 4.495, 7.459], [9.944, 7.774, 7.728], [6.645, 0.231, 12.649], [0.344, 3.772, 11.436], [5.924, 9.937, 6.627], [8.842, 2.826, 7.873], [8.717, 8.52, 9.815], [4.935, 7.755, 5.563], [0.576, 4.932, 6.662], [10.242, 9.147, 5.534], [0.834, 8.41, 9.989], [8.042, 9.94, 9.561], [5.809, 2.67, 9.275], [5.98, 1.523, 8.167], [10.062, 6.253, 10.197], [4.138, 8.735, 11.466], [8.732, 4.154, 10.14], [7.957, 8.433, 12.951], [1.67, 0.915, 8.391], [10.326, 1.927, 5.904], [8.086, 10.448, 8.02], [2.106, 4.328, 9.819], [2.673, 8.148, 11.912], [7.956, 4.955, 18.517], [7.659, 1.079, 15.461], [2.305, 4.177, 23.715], [2.45, 9.932, 18.596], [9.31, 5.622, 22.185], [0.922, 1.266, 17.731], [9.294, -0.226, 16.513], [8.973, 9.59, 18.346], [7.251, 3.246, 14.095], [2.214, 0.742, 20.081], [7.553, 1.786, 21.709], [10.88, 2.176, 19.546], [2.298, 1.734, 23.653], [9.51, 5.671, 20.035], [4.054, 3.03, 23.292], [2.389, 5.933, 19.829], [7.555, 3.036, 23.296], [2.087, 3.21, 19.605], [5.808, 9.428, 23.712], [3.949, 2.256, 19.528], [11.052, 7.029, 21.694], [4.011, 7.213, 19.623], [4.437, 9.137, 19.275], [2.3, 8.452, 20.046], [1.908, 4.74, 18.092], [5.886, 4.578, 18.126], [7.558, 9.756, 21.899], [9.311, 9.434, 23.71], [7.452, 1.833, 19.675], [4.058, 4.5, 21.9], [10.313, 2.449, 15.174], [7.819, 6.909, 19.493], [11.055, 9.756, 21.888], [5.764, 0.676, 20.095], [4.053, 1.779, 21.704], [8.613, 7.597, 17.711], [5.808, 0.371, 22.19], [11.058, 8.283, 23.278], [2.306, 0.368, 22.177], [11.047, 1.783, 21.698], [5.496, 9.437, 16.877], [11.168, 6.4, 17.845], [9.268, 8.266, 20.049], [9.306, 1.741, 23.661], [5.808, 5.619, 22.188], [8.3, 5.322, 15.575], [4.06, 8.282, 23.282], [7.568, 7.034, 21.703], [4.062, 7.028, 21.699], [4.06, 9.752, 21.891], [5.802, 4.18, 23.72], [6.343, 3.305, 16.646], [6.905, 8.794, 19.093], [2.308, 6.986, 23.648], [5.945, 3.161, 19.55], [11.084, 7.464, 19.58], [9.309, 4.246, 14.332], [9.318, 6.99, 23.66], [7.557, 4.507, 21.906], [5.046, 6.512, 17.778], [9.306, 0.375, 22.183], [2.307, 5.614, 22.181], [9.712, 6.496, 16.242], [5.801, 1.737, 23.666], [5.839, 6.064, 20.013], [5.813, 6.987, 23.658], [9.307, 4.185, 23.717], [11.057, 4.501, 21.896], [3.97, 4.005, 18.313], [7.563, 8.284, 23.288], [11.054, 3.03, 23.288], [2.309, 9.428, 23.703], [2.92, 5.698, 16.387], [6.498, 2.318, 15.216], [2.474, 1.236, 15.206], [2.938, 8.109, 17.534], [10.437, 4.001, 18.433], [1.172, 2.003, 16.09], [4.83, 1.759, 14.87], [5.801, 9.972, 18.44], [1.874, 3.404, 16.548], [3.971, 10.019, 15.205], [8.763, 0.208, 15.362], [3.975, 0.875, 18.121], [9.299, 0.637, 19.889], [3.842, 7.048, 16.568], [4.559, 7.754, 15.221], [6.266, 9.292, 14.713], [9.227, -0.182, 14.137], [11.009, 9.208, 18.419], [3.817, 0.849, 15.102], [8.982, 3.212, 19.899], [7.296, 0.574, 18.116], [9.22, 4.462, 19.175], [5.087, 9.162, 15.456], [10.746, 5.211, 15.165]]}, "run_times": ["melt and quench of 2 cells with the learned potential PET-MAD, 64 runs (168 atoms): 3,073 to 8,856 s each on 4 vCPUs (AMD EPYC, Intel Xeon).", "r²SCAN relaxation, 128 runs (168 atoms): 133 to 904 s each on 16 vCPUs (AMD EPYC, Intel Xeon).", "HSE06 single point, 4 runs (168 atoms): 426 to 1,150 s each on 16 vCPUs (AMD EPYC, Intel Xeon)."]}